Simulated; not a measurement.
{"formula": "Ba2Pu2O7", "space_group": "Imma", "property": "relaxed structure and formation energy", "method": {"name": "r²SCAN", "program": "dft", "known_error": "On compounds of Pa to Cm in our tests, with or without rVV10, it missed over 50 measured formation enthalpies by 0.07 to 0.08 eV per atom and 147 volumes by 2.2% on average."}, "notes": ["A learned potential took the relaxation's first steps, and DFT finished it. No distortion of lower symmetry was looked for, except any that an order of spins or orbitals brings, so the crystal may be unstable against one.", "The values with spin–orbit coupling rest on a further run, with no atom moved and the spins started along c. All the others leave it out. With Pa to Cm we haven't tested the coupling's effect on the formation energy against measurement, and it can differ much between functionals and between programs.", "The hull is built from a list of measured and predicted phases of these elements, in the same method. Most of those were relaxed by a learned potential and then loosely by DFT, which in a few left the potential's cell as it was.", "In our tests the cohesive energies of Th to Cm missed by up to 1 eV per atom.", "The density takes Pu's mass number as 244.", "A label such as Ba1 counts that element's sites, in the structure's order.", "The formation energy is relative to bcc Ba, distorted δ-Pu (not its usual form, antiferromagnetic in r²SCAN, unlike the real metal) and O₂ molecules.", "Our list of phases has no other structure of this formula, so none was compared.", "A partly filled 5f shell has several states in r²SCAN, and a calculation can end in one that is up to 0.1 eV per atom above the lowest, with another gap and another ranking of the magnetic orders.", "The moments on plutonium are the spins alone, without the orbital moment, which opposes the spin and is usually as large or larger. The real moments on plutonium, and their order, may be quite different, or they may vanish.", "Plutonium has no stable isotope, so this crystal is radioactive.", "Its gap is called direct or indirect in the zone of the magnetic cell, which is twice as large as the crystal's primitive cell and folds its bands. r²SCAN puts the filled 5f levels of plutonium too high and the empty ones too low, so the real gap may be much wider than r²SCAN's, as it was by 1.5 to 2 eV in our tests of three dioxides.", "r²SCAN can choose the wrong magnetic order, or give one to a crystal that really has none."], "caution": "Some of these results are doubtful; see the notes after them.", "structure": {"cell": {"a": 8.157, "b": 11.217, "c": 8.142}, "sites": [["Ba", "4a", 0, 0, 0], ["Ba", "4c", 0.25, 0.25, 0.25], ["Pu", "4b", 0, 0, 0.5], ["Pu", "4d", 0.25, 0.25, 0.75], ["O", "4e", 0, 0.25, 0.8398], ["O", "8h", 0, 0.0933, 0.2872], ["O", "16j", 0.2066, 0.1189, 0.5662]], "relaxed_in": "r²SCAN", "before_relaxation": {"source": "a calculated one from the Alexandria database", "space_group": "Imma", "cell": {"a": 8.135, "b": 11.327, "c": 8.235}, "sites": [["Ba", "4a", 0, 0, 0], ["Ba", "4c", 0.25, 0.25, 0.25], ["Pu", "4b", 0, 0, 0.5], ["Pu", "4d", 0.25, 0.25, 0.75], ["O", "4e", 0, 0.25, 0.8428], ["O", "8h", 0, 0.0922, 0.2868], ["O", "16j", 0.2028, 0.1189, 0.5672]]}}, "values": {"formation_energy_eV_per_atom": -3.18, "energy_above_hull_meV_per_atom": 8, "cohesive_energy_eV_per_atom": 5.95, "band_gap_eV": 0.96, "gap_is_direct": false, "least_direct_gap_eV": 0.98, "density_g_per_cm3": 7.8, "volume_Å3_per_atom": 16.93, "magnetic_order": "antiferromagnetic", "kind_of_order_is_decided_in_this_method": true, "net_moment_μB_per_formula_unit": 0.0, "formation_energy_with_spin_orbit_eV_per_atom": -3.242, "band_gap_with_spin_orbit_eV": 0.98, "dimensions_of_bonding": 3, "is_polar": false, "nearest_neighbours_Å": {"Pu–O": 2.02, "Ba–O": 2.56}, "neighbours": {"Ba1": "8 O (2 at 2.56, 4 at 2.79 and 2 at 3.09 Å) [BaO₈ hexagonal bipyramid]", "Ba2": "8 O (4 at 2.71 and 4 at 2.99 Å)", "Pu1 and Pu2": "6 O at 2.02 to 2.22 Å [PuO₆ octahedron, angles 81 to 99°]", "O1 and O3": "2 Pu at 2.13 to 2.22 Å (136 to 141° apart) and 2 Ba at 2.79 to 3.09 Å", "O2": "1 Pu at 2.02 Å and 3 Ba (1 at 2.56 and 2 at 2.71 Å)"}, "lowest_mixture_of_other_formulas": [{"formula": "Ba2PuO5", "space_group": "C2/c", "share_of_atoms": 0.727, "formation_energy_eV_per_atom": -3.04, "structure_is_from": "Alexandria"}, {"formula": "PuO2", "space_group": "Fm-3m", "share_of_atoms": 0.273, "formation_energy_eV_per_atom": -3.581, "structure_is_from": "the Materials Project"}], "energy_above_that_mixture_meV_per_atom": 8}, "notes_on_the_results": {"notes": ["Through its 8 O, Ba1 shares edges with 4 Ba and 6 Pu, and corners with 2 Ba and 2 Pu. Through its 8 O, Ba2 shares edges with 6 Ba and 6 Pu. Through its 6 O, Pu1 shares edges with 6 Ba, and corners with 2 Ba and 4 Pu (Pu–O–Pu 136°). Through its 6 O, Pu2 shares edges with 6 Ba, and corners with 6 Pu (Pu–O–Pu 136 to 141°).", "The relaxed crystal is itself among the listed phases, one built by analogy with a form of Ba₂U₂O₇.", "In its magnetic order, a distortion shifts atoms by up to 0.01 Å, which is averaged out in the structure that is given."]}, "run_times": {"relaxation_and_ground_state": ["The learned potential PET-OMat, first guess at the structure, which DFT may not use (22 atoms): 8 s on 4 vCPUs (AMD EPYC).", "r²SCAN single point, 8 runs (22 atoms): from 41 s (3×3×3 k-mesh, light settings) to 6.6 min (3×3×3 k-mesh, spin-polarised, light settings) on 4 vCPUs (Intel Xeon), summing to 30 min.", "r²SCAN single point, 26 runs (spin-polarised): from 25 s (22 atoms, 3×3×3 k-mesh, light settings) to 30 min (44 atoms, 64 k-points) on 16 vCPUs, summing to 2.8 h.", "r²SCAN relaxation, 3 runs (22 atoms, spin-polarised): from 2.7 min (4×4×4 k-mesh, 6 steps) to 12 min (4×4×4 k-mesh, 7 steps) on 16 vCPUs (Intel Xeon), summing to 18 min.", "r²SCAN relaxation (44 atoms, 30 k-points, spin-polarised, 8 steps): 38 min on 32 vCPUs (Intel Xeon).", "r²SCAN relaxation, with its SCF unconverged, 2 runs (spin-polarised): 3.4 min (22 atoms, 4×4×4 k-mesh) and 7.7 min (44 atoms, 30 k-points) on 16 vCPUs (Intel Xeon).", "r²SCAN single point with band energies, 3 runs (44 atoms, spin-polarised): from 15 min (18 k-points, bands at 14 k-points) to 35 min (64 k-points, bands at 77 k-points) on 16 vCPUs (Intel Xeon), summing to 76 min.", "r²SCAN+SOC single point with band energies, with its SCF unconverged (44 atoms, 18 k-points, bands at 14 k-points): 31 min on 16 vCPUs (AMD EPYC).", "r²SCAN+SOC single point with band energies (44 atoms, 18 k-points, bands at 14 k-points): 80 min on 32 vCPUs (Intel Xeon).", "Together these used 146 vCPU-hours."]}}